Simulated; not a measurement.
{"formula": "MnCo4Al5", "space_group": "P4/mmm", "property": "shifts of the vibrations at Γ with pressure", "method": {"name": "harmonic modes at Γ, from force constants by displacements in r²SCAN, in cells with 2% less and more volume, with the shape and atoms relaxed, in the same magnetic order", "program": "The DFT code, with our own scripts for the modes and their slopes", "known_error": "In our only test on a metal, Sb, the slope was nearly twice the measured one, while in 14 insulators without moments, half of 62 measured slopes, all under 10 cm⁻¹ per GPa, were met within 0.4."}, "notes": ["A Grüneisen parameter is −d ln ν/d ln V, and a slope is that times the frequency over the bulk modulus, both at zero pressure and 0 K.", "In our tests, two codes' Grüneisen parameters differed by up to 0.15 for lines above 170 cm⁻¹, and mostly by up to 0.4 for those from 90 to 150, and none under 90 was compared. For a line near 90 cm⁻¹ that pressure softens fast, they were −5.9 and −4.4.", "In our tests on 20 non-magnetic metals in r²SCAN, 1.5 times the k-points along each axis changed the highest line's Grüneisen parameter by 3% or less in 18, and by 10 and 14% in the other two.", "The k-points can move a metal's low modes far: in our tests a denser mesh raised one by half in one metal, and made a large imaginary one real in another.", "The remaining notes are on the crystal's structure and ground state.", "r²SCAN puts the magnetic metals Cr, Fe and Co too low in energy beside many of their compounds, so one that has been made can seem unstable, most of all where that element is among its competing phases.", "r²SCAN can give a metal moments that are too large, or that the real one lacks, and can choose the wrong order."], "caution": "Some of these results are doubtful; see the notes after them.", "values": {"highest_mode_slope_cm-1_per_GPa": 2.4, "highest_mode_gruneisen_parameter": 0.86, "least_gruneisen_parameter_of_modes_from_50_cm-1": 0.86, "modes": [{"frequency_cm-1": 110, "symmetry": "Eg", "allowed_in": "Raman", "gruneisen_parameter": 1.5, "slope_cm-1_per_GPa": 1.1, "kinetic_energy_and_motion": "Co 71%, Al 29%"}, {"frequency_cm-1": 114, "symmetry": "Eu", "allowed_in": "infrared", "gruneisen_parameter": 1.3, "slope_cm-1_per_GPa": 1.0, "kinetic_energy_and_motion": "Co 45%, Mn 29%, Al 27%"}, {"frequency_cm-1": 142, "symmetry": "A1g", "allowed_in": "Raman", "gruneisen_parameter": 2.1, "slope_cm-1_per_GPa": 2.0, "kinetic_energy_and_motion": "Co 75%, Al 25%"}, {"frequency_cm-1": 162, "symmetry": "A2u", "allowed_in": "infrared", "gruneisen_parameter": 1.4, "slope_cm-1_per_GPa": 1.5, "kinetic_energy_and_motion": "Co 44%, Mn 35%, Al 20%"}, {"frequency_cm-1": 197, "symmetry": "Eg", "allowed_in": "Raman", "gruneisen_parameter": 1.48, "slope_cm-1_per_GPa": 2.0, "kinetic_energy_and_motion": "Co 87%"}, {"frequency_cm-1": 199, "symmetry": "Eu", "allowed_in": "infrared", "gruneisen_parameter": 1.58, "slope_cm-1_per_GPa": 2.1, "kinetic_energy_and_motion": "Co 49%, Mn 43%"}, {"frequency_cm-1": 240, "symmetry": "A2u", "allowed_in": "infrared", "gruneisen_parameter": 1.73, "slope_cm-1_per_GPa": 2.8, "kinetic_energy_and_motion": "Co 62%, Mn 35%"}, {"frequency_cm-1": 249, "symmetry": "A1g", "allowed_in": "Raman", "gruneisen_parameter": 1.51, "slope_cm-1_per_GPa": 2.5, "kinetic_energy_and_motion": "Co 96%"}, {"frequency_cm-1": 303, "symmetry": "Eu", "allowed_in": "infrared", "gruneisen_parameter": 1.44, "slope_cm-1_per_GPa": 2.9, "kinetic_energy_and_motion": "Al 92%"}, {"frequency_cm-1": 304, "symmetry": "Eg", "allowed_in": "Raman", "gruneisen_parameter": 1.39, "slope_cm-1_per_GPa": 2.9, "kinetic_energy_and_motion": "Al 87%"}, {"frequency_cm-1": 328, "symmetry": "Eu", "allowed_in": "infrared", "gruneisen_parameter": 1.52, "slope_cm-1_per_GPa": 3.4, "kinetic_energy_and_motion": "Al 73%, Co 18%"}, {"frequency_cm-1": 332, "symmetry": "Eg", "allowed_in": "Raman", "gruneisen_parameter": 1.53, "slope_cm-1_per_GPa": 3.4, "kinetic_energy_and_motion": "Al 71%, Co 29%"}, {"frequency_cm-1": 341, "symmetry": "Eu", "allowed_in": "infrared", "gruneisen_parameter": 1.55, "slope_cm-1_per_GPa": 3.5, "kinetic_energy_and_motion": "Al 68%, Co 29%"}, {"frequency_cm-1": 343, "symmetry": "A2u", "allowed_in": "infrared", "gruneisen_parameter": 1.67, "slope_cm-1_per_GPa": 3.9, "kinetic_energy_and_motion": "Al 68%, Co 25%"}, {"frequency_cm-1": 344, "symmetry": "A1g", "allowed_in": "Raman", "gruneisen_parameter": 2.0, "slope_cm-1_per_GPa": 4.6, "kinetic_energy_and_motion": "Al 77%, Co 23%"}, {"frequency_cm-1": 374, "symmetry": "A2u", "allowed_in": "infrared", "gruneisen_parameter": 1.28, "slope_cm-1_per_GPa": 3.2, "kinetic_energy_and_motion": "Al 80%"}, {"frequency_cm-1": 395, "symmetry": "A1g", "allowed_in": "Raman", "gruneisen_parameter": 0.99, "slope_cm-1_per_GPa": 2.6, "kinetic_energy_and_motion": "Al 94%"}, {"frequency_cm-1": 412, "symmetry": "A2u", "allowed_in": "infrared", "gruneisen_parameter": 0.86, "slope_cm-1_per_GPa": 2.4, "kinetic_energy_and_motion": "Al 97%"}], "bulk_modulus_GPa": 148, "percent_change_of_axes_for_1_percent_of_volume": {"a": 0.35, "c": 0.31}}, "structure": {"cell": {"a": 2.855, "c": 14.416}, "sites": [["Mn", "1a", 0, 0, 0], ["Co", "2g", 0, 0, 0.2081], ["Co", "2g", 0, 0, 0.403], ["Al", "1d", 0.5, 0.5, 0.5], ["Al", "2h", 0.5, 0.5, 0.1136], ["Al", "2h", 0.5, 0.5, 0.306]], "relaxed_in": "r²SCAN", "starting_structure": "a calculated one from the Alexandria database"}, "ground_state": {"method": "r²SCAN", "program": "dft", "energy_above_hull_meV_per_atom": 10, "magnetic_order": "antiferromagnetic"}, "notes_on_the_results": {"notes": ["If it's really a metal, free electrons largely hide the infrared lines.", "A separate calculation of its harmonic spectrum, by frozen waves, found no imaginary mode at its own wavevectors."]}, "run_times": {"this_property": ["r²SCAN relaxation in a fixed cell, 5 runs (20 atoms, 392 k-points, spin-polarised): from 25 s (2 steps) to 56 s (4 steps) on 16 vCPUs (AMD EPYC), summing to 3.1 min.", "r²SCAN finite-difference Γ-point phonons with their ground state, 3 runs (20 atoms, 392 k-points, spin-polarised): 24 to 32 min each on 16 vCPUs (AMD EPYC), summing to 87 min.", "Together these used 24 vCPU-hours."]}}